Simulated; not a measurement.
{"formula": "Zn2P4O12·8H2O", "space_group": "P-1", "property": "orbital make-up of the electronic states", "method": {"name": "r²SCAN, with Löwdin's projections of the states", "program": "our DFT code", "known_error": "In our tests on 61 crystals, our DFT code and VASP agreed within 0.05 eV on a centre and 1 point on a share nine times in ten, but another choice of orbitals often changes a share by 10 to 60% of itself, and typically moves a centre by 0.1 eV, or by 0.3 for an early metal's d and 0.7 for a metal's p."}, "notes": ["Our DFT code projects the states on free atoms' orbitals, made orthogonal by Löwdin's method, and our own script averages over energy, so counts and shares are approximate.", "A shell's centre is the mean energy of the middle 80% of its filled states, over all its element's atoms, and its marks are the means around their 10% and 90% points. Its count includes its share of the bonds, so a formally empty shell has one too.", "In our tests against measurement (in arXiv:1505.05245 and arXiv:2007.11150), r²SCAN put the d states of Zn and Cd 1.6 to 3.2 eV too high.", "Energies are from the valence-band top, and states are counted down to −12 eV, or −17 for Zn 3d. A shell may have gaps between its marks, so its centre is a mean and needn't be a level. Weight in a distant band can pull a mark far out, and the centre too.", "The shares of the highest filled and the lowest empty state are means over any states that are degenerate with them. Those within 0.3 eV can differ, since a flatter band nearby can outweigh that state.", "The remaining notes are on the crystal's structure and ground state.", "A real form can lie above another if it is made at high pressure or temperature. DFT can also misrank two forms, as r²SCAN puts rutile above anatase, and hcp Co above bcc.", "The gap in r²SCAN is typically 20 to 30% too narrow, by our tests."], "caution": "Some of these results are doubtful; see the notes after them.", "values": {"filled_shells": {"Zn 3d": {"electrons_per_atom": 10.0, "centre_eV": -2.97, "lower_mark_eV": -4.6, "upper_mark_eV": -0.8}, "H 1s": {"electrons_per_atom": 0.4, "centre_eV": -6.48, "lower_mark_eV": -7.3, "upper_mark_eV": -3.7}, "P 3p": {"electrons_per_atom": 1.1, "centre_eV": -5.72, "lower_mark_eV": -10.1, "upper_mark_eV": -1.8}, "O 2p": {"electrons_per_atom": 5.1, "centre_eV": -3.14, "lower_mark_eV": -7.1, "upper_mark_eV": -0.6}}, "shares_within_0.3_eV_of_the_valence_band_top_percent": {"O 2p": 78, "Zn 3d": 19, "P 3p": 1, "the rest": 2}, "shares_within_0.3_eV_of_the_conduction_band_bottom_percent": {"H 1s": 35, "O 2p": 3, "the rest": 61}, "shares_of_the_highest_filled_state_percent": {"O 2p": 79, "Zn 3d": 19, "the rest": 2}, "shares_of_the_lowest_empty_state_percent": {"H 1s": 35, "O 2p": 2, "the rest": 62}}, "structure": {"cell": {"a": 7.066, "b": 7.121, "c": 8.619, "alpha": 101.37, "beta": 106.19, "gamma": 96.43}, "sites": [["Zn", "1a", 0, 0, 0], ["Zn", "1g", 0, 0.5, 0.5], ["H", "2i", 0.0228, 0.3553, 0.7778], ["H", "2i", 0.1685, 0.5441, 0.2601], ["H", "2i", 0.1997, 0.7724, 0.8679], ["H", "2i", 0.2527, 0.324, 1.0216], ["H", "2i", 0.2702, 0.1704, 0.8721], ["H", "2i", 0.3323, 0.8755, 0.0542], ["H", "2i", 0.4214, 0.652, 0.1802], ["H", "2i", 0.4868, 0.4789, 0.712], ["P", "2i", 0.2703, 0.1749, 0.4157], ["P", "2i", 0.34, 0.9054, 0.6302], ["O", "2i", 0.0452, 0.5605, 0.2872], ["O", "2i", 0.1679, 0.1314, 0.2351], ["O", "2i", 0.1729, 0.2227, 0.9225], ["O", "2i", 0.1975, 0.8133, 0.9826], ["O", "2i", 0.2027, 0.7487, 0.6566], ["O", "2i", 0.2429, 0.3515, 0.5275], ["O", "2i", 0.2143, 0.9851, 0.4796], ["O", "2i", 0.395, 0.5221, 0.1972], ["O", "2i", 0.4461, 0.0705, 0.7771], ["O", "2i", 0.5082, 0.1949, 0.4521]], "relaxed_in": "r²SCAN", "starting_structure": "a measured one from the Crystallography Open Database"}, "ground_state": {"method": "r²SCAN", "program": "our DFT code", "energy_above_hull_meV_per_atom": 22, "magnetic_order": "none"}, "notes_on_the_results": {"notes": ["What a shell has below the lowest energy that is counted, as in the 2s bands of N, O and F, is left out, so its count can be short. That limit may run through a band here, so the marks and centres of P 3p may depend on it.", "The rest of the states lies in shells that aren't named, such as most elements' outer s, or in no orbital, as between the atoms. At the conduction-band bottom it is so large that the named shells are a poor description. Most metals' empty p shells aren't projected on, so their neighbours' counts and shares take in part of that weight.", "The remaining notes are on the crystal's structure and ground state.", "The crystal lies 22 meV per atom above another structure of this formula, one from the Materials Project in space group P2_1/c."]}, "run_times": {"this_property": ["Our DFT code, r²SCAN single point with density of states (42 atoms, 48 k-points, 504-point k-mesh for the density of states): 90 s on 16 vCPUs (AMD EPYC)."]}}